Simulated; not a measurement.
{"formula": "AuAlSe2", "space_group": "Ibam", "property": "Mössbauer parameters", "of": {"nucleus": "197Au"}, "method": {"name": "r²SCAN+rVV10", "program": "dft", "known_error": "Those of linear gold(I) were 11 to 38% too small, and those of square-planar gold(III) up to 1.9 mm/s off, most of all where the measured one is near zero."}, "notes": ["Spin–orbit coupling is left out, which can move the gradients at and beside Au. In our tests it moved some heavy elements' by next to nothing, and Bi's in Bi₂Se₃ by over half.", "The remaining notes are on the crystal's structure and ground state.", "The gap in r²SCAN+rVV10 is typically 20 to 30% too narrow, by our tests.", "With spin–orbit coupling a gap in r²SCAN+rVV10 is usually too narrow, so it needn't be nearer the real one than the gap without."], "caution": "The crystal's structure or ground state is in some doubt; see the notes after the results.", "values": {"sites": {"Au": {"isomer_shift_mm_per_s": null, "quadrupole_splitting_mm_per_s": -4.21, "Vzz_1e21_V_per_m2": -39.2, "asymmetry": 0.27, "Vzz_axis": "towards a neighbouring Se"}}}, "structure": {"cell": {"a": 6.598, "b": 9.407, "c": 6.189}, "sites": [["Au", "4c", 0, 0, 0], ["Al", "4b", 0.5, 0, 0.25], ["Se", "8j", 0.1911, 0.3551, 0]], "relaxed_in": "r²SCAN+rVV10", "starting_structure": "a guess, made by putting other elements into another crystal's structure, and relaxing or resizing it with learned potentials"}, "ground_state": {"method": "r²SCAN+rVV10", "program": "dft", "energy_above_hull_meV_per_atom": 1, "magnetic_order": "none"}, "notes_on_the_results": {"notes": ["The parameters are for atoms at rest. Velocities are for the γ ray of 77.3 keV. The splitting has the sign of eQVzz, for the ground level's tabulated quadrupole moment Q of +547 mb (Stone, IAEA, INDC(NDS)-0833, 2021).", "At Au the isomer shift comes out as +1.14 mm/s.", "By Löwdin's projections in the DFT code, Au's d orbitals hold 9.74 electrons, and dxy + dx²−y² − (dxz + dyz)/2 − dz² is +0.18, with z along the axis of Vzz. These counts move charge from anions to cations, so they compare only between sites with like neighbours, and to about 0.03 electron. A positive imbalance makes Vzz more positive, but uneven p orbitals, which aren't counted, often outweigh it.", "The isomer shift is against a source in Pt, from the density at the nucleus by a straight line that is fitted to the measured shifts of 12 sites. It misses those by nearly a fifth of their range, so the shift isn't given as a value.", "The remaining notes are on the crystal's structure and ground state.", "Only estimates put some other structures of this formula higher, so one may still be lower. They rest partly on a stored DFT result in the DFT code's r²SCAN+D4, shifted by a fit to the scale of the DFT code's r²SCAN+rVV10, and partly on a structure that a learned potential relaxed, and DFT didn't."]}, "run_times": {"this_property": ["r²SCAN+rVV10 single point with electric field gradients (8 atoms, 192 k-points): 13 s on 4 vCPUs (Intel Xeon).", "r²SCAN+rVV10 single point (8 atoms, 192 k-points): 14 s on 4 vCPUs (AMD EPYC).", "Together these used 1.8 vCPU-minutes."]}}